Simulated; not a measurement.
{"formula": "Sc11Ni4Al9", "space_group": "Cmmm", "property": "electric field gradients and quadrupole couplings", "method": {"name": "r²SCAN", "program": "our DFT code", "known_error": "In our tests on 74 crystals, 83 quadrupole couplings of various elements lay typically 10% from the measured ones, and within 25% four times in five, though small ones can be far off."}, "notes": ["The gradients are for atoms at rest. Vzz is the tensor's principal value of largest size. A coupling is the size of eQVzz/h, for the isotope's tabulated quadrupole moment Q (Stone, IAEA, INDC(NDS)-0833, 2021). A site's number counts its element's sites in the structure's order.", "The gradient at Ni is less sure than the known error says. In our repeats of gradients over 0.3 × 10²¹ V/m² that passed our other checks, our DFT code's and VASP's sizes differed by over a quarter at 17 of 48 sites of Ni and 12 of 44 of Ir, against 4% of all others."], "caution": "Some of these results are doubtful; see the notes after them.", "structure": {"cell": {"a": 13.25, "b": 19.919, "c": 3.26}, "sites": [["Sc", "2a", 0, 0, 0], ["Sc", "4g", 0.3088, 0, 0], ["Sc", "4i", 0, 0.1601, 0], ["Sc", "4i", 0, 0.3728, 0], ["Sc", "8p", 0.2418, 0.1716, 0], ["Ni", "8q", 0.1537, 0.3981, 0.5], ["Al", "2c", 0.5, 0, 0.5], ["Al", "8q", 0.1031, 0.265, 0.5], ["Al", "8q", 0.1484, 0.0701, 0.5]], "relaxed_in": "r²SCAN", "starting_structure": "a calculated one from the Alexandria database"}, "values": {"sites": {"Sc1": {"Vzz_1e21_V_per_m2": -1.88, "asymmetry": 0.52, "isotope": "45Sc", "quadrupole_coupling_size_MHz": 9.99, "highest_NQR_line_MHz": 2.08}, "Sc2": {"Vzz_1e21_V_per_m2": 3.07, "asymmetry": 0.28, "isotope": "45Sc", "quadrupole_coupling_size_MHz": 16.3, "highest_NQR_line_MHz": 3.47}, "Sc3": {"Vzz_1e21_V_per_m2": 0.39, "asymmetry": 0.32, "isotope": "45Sc", "quadrupole_coupling_size_MHz": 2.07, "highest_NQR_line_MHz": 0.439}, "Sc4": {"Vzz_1e21_V_per_m2": 3.1, "asymmetry": 0.22, "isotope": "45Sc", "quadrupole_coupling_size_MHz": 16.5, "highest_NQR_line_MHz": 3.52}, "Sc5": {"Vzz_1e21_V_per_m2": 1.42, "asymmetry": 0.0, "isotope": "45Sc", "quadrupole_coupling_size_MHz": 7.53, "highest_NQR_line_MHz": 1.61}, "Ni": {"Vzz_1e21_V_per_m2": 5.59, "asymmetry": 0.76, "isotope": "61Ni", "quadrupole_coupling_size_MHz": 21.9, "highest_NQR_line_MHz": 12.0}, "Al1": {"Vzz_1e21_V_per_m2": 1.71, "asymmetry": 0.04, "Vzz_axis": "along c", "isotope": "27Al", "quadrupole_coupling_size_MHz": 6.07, "highest_NQR_line_MHz": 1.82}, "Al2": {"Vzz_1e21_V_per_m2": 1.61, "asymmetry": 0.72, "Vzz_axis": "along c", "isotope": "27Al", "quadrupole_coupling_size_MHz": 5.72, "highest_NQR_line_MHz": 1.58}, "Al3": {"Vzz_1e21_V_per_m2": -1.69, "asymmetry": 0.73, "Vzz_axis": "at 14° to its shortest bond (to Ni)", "isotope": "27Al", "quadrupole_coupling_size_MHz": 5.99, "highest_NQR_line_MHz": 1.66}}}, "ground_state": {"method": "r²SCAN", "program": "our DFT code", "energy_above_hull_meV_per_atom": 0, "magnetic_order": "none"}, "notes_on_the_results": {"notes": ["By Löwdin's projections, Al1's p orbital along the axis of Vzz holds 0.78 electrons, and the two across it 0.99 each on average; Al2's p orbital along the axis of Vzz holds 0.79 electrons, and the two across it 0.92 each on average; Al3's p orbital along the axis of Vzz holds 0.95 electrons, and the two across it 0.83 each on average. These counts move charge from anions to cations, so they compare only between sites with like neighbours, and to about 0.03 electron. In our tests such counts followed large changes of a gradient, but not always those of about 10%.", "At Sc1, Sc2, Sc3, Sc4, Sc5 and Ni, a coarser mesh of k-points may change the gradient by up to a quarter, or by 0.04 × 10²¹ V/m² where it is small."]}, "run_times": {"this_property": ["Our DFT code, r²SCAN single point with electric field gradients, 2 runs (24 atoms): 19 s (216 k-points) and 35 s (480 k-points) on 16 vCPUs (AMD EPYC).", "Our DFT code, r²SCAN single point (24 atoms, 216 k-points): 28 s on 16 vCPUs (AMD EPYC).", "Together these used 22 vCPU-minutes."]}}